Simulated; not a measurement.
{"material": "amorphous Sb₃₁Te₃₇Se₃₂", "family": "selector and phase-change alloys", "design": {"base": "Sb", "second": "Te", "second_percent": 37, "third": "Se", "third_percent": 32, "fourth": null, "fourth_percent": 0}, "nominal_atomic_percent": {"Sb": 31.0, "Se": 32.0, "Te": 37.0}, "method": "One cell of this glass, which learned potentials quenched from the melt and DFT then relaxed. One cell's values scatter about the glass's. The melts were cooled under a load, which was chosen to bring six trial glasses near their measured densities. So fast a quench leaves more disorder than a real glass has, and the composition may really crystallise or unmix. VASP then calculated the cells in r²SCAN+rVV10 at one k-point, without spin. A cell counts as relaxed if no force is over 0.15 eV/Å. A learned potential proposes how the ions follow a strain or a field, and directions in which it slides are pinned. That can leave one cell's modulus a fifth too high. The moduli are Voigt's averages, an upper bound. Neighbours are counted within 0.4 Å of the sum of their covalent radii but not across four-membered rings, and their means are over the atoms. The mean bond length averages each kind of bond's median. The formation energy is from the elements' crystals and molecules, whose runs had their own cutoff and k-meshes, with no correction. The electrons' responses are plain r²SCAN's. The spectrum is of independent electrons on a finer mesh, with the empty bands raised by HSE06's shift. Tauc's line is fitted where α is 100,000 to 400,000 per cm. The index is at 1550 nm, from that spectrum alone. The index leaves out the defects' absorption, below the Tauc gap or under 0.25 eV in r²SCAN. A nearly gapless cell's index can be a fifth from the others'.", "check_against_measurements": {"summary": "Against measurements on chalcogenide films and glasses, this method's mean error, and its root-mean-square error in a change, were: density 3% low and 4% (32 cases, and 1 with no value); Young's modulus 14% low and 20% (32 cases); index 7% high and 11% (18 cases); dielectric constant κ 4% high and 24% (8 cases, and 2 with no value); Tauc gap 22% low and 29% (27 cases). Over amorphous materials of all sorts, they were 1% high and 2% for 50 bond lengths, and 1% high and 13% for 53 coordination numbers. Between like materials the Tauc gap did no better than predicting no change. There were too few cases to judge dielectric constant κ. No formation energy or thermal conductivity was compared.", "properties": {"density": {"bar": "met", "least_change_taken_as_resolved": "10%"}, "Young's modulus": {"bar": "missed, with an error in a change of 20%, against a bar of 13% and 44% for predicting no change", "least_change_taken_as_resolved": "22%"}, "refractive index": {"bar": "missed, with an error in a change of 11%, against a bar of 3.5% and 22% for predicting no change", "least_change_taken_as_resolved": "13%"}, "mean bond length": {"bar": "missed, with an error in a change of 2.7% among films, against a bar of 2% and 22% for predicting no change", "least_change_taken_as_resolved": "4%"}, "mean coordination number": {"bar": "missed, with an error in a change of 13% (15% among films), against a bar of 10% and 69% for predicting no change", "least_change_taken_as_resolved": "17%"}}, "failed": {"Tauc gap, between like materials": "an error in a change of 29%, against a bar of 9% and 24% for predicting no change"}}, "atoms_in_the_cell": {"Sb": 30, "Se": 31, "Te": 36}, "density_g_per_cm3": 5.56, "youngs_modulus_gpa": 22.21, "mean_coordination": 2.639, "mean_bond_length_angstrom": 2.784, "formation_energy_ev_per_atom": -0.081, "bulk_modulus_gpa": 19.138, "shear_modulus_gpa": 8.499, "failures": [], "structure_from_the_learned_potential": {"cubic_cell_side_angstrom": 14.642, "positions_angstrom": {"Sb": [[6.157, 14.476, 12.049], [2.114, 3.806, 8.152], [1.614, 0.313, 10.282], [0.967, 9.997, 0.476], [0.047, 14.177, 2.095], [6.033, 10.492, 2.569], [9.401, 7.783, 3.563], [13.184, 6.538, 3.223], [1.669, 3.732, 12.088], [11.021, 10.142, 6.129], [13.289, 12.66, 9.351], [5.258, 3.139, 10.053], [5.589, 3.553, 2.914], [5.342, 4.753, 13.903], [10.27, 9.816, 9.94], [11.982, 11.337, 1.226], [2.312, 9.652, 9.002], [10.455, 13.93, 6.183], [8.844, 2.852, 5.189], [8.716, 12.91, 0.064], [3.332, 13.485, 6.566], [13.125, 6.069, 14.49], [14.027, 8.579, 11.025], [6.832, 14.498, 3.823], [7.262, 9.407, 6.077], [1.021, 7.443, 5.769], [1.766, 2.567, 1.116], [4.956, 10.667, 13.423], [9.381, 4.646, 0.983], [9.478, 13.773, 10.283]], "Se": [[6.009, 8.323, 4.08], [9.047, 10.708, 4.36], [9.371, 11.263, 7.944], [12.482, 12.333, 5.734], [9.189, 7.516, 6.164], [3.85, 2.213, 12.097], [5.085, 2.515, 0.526], [10.362, 5.233, 3.399], [0.63, 1.771, 13.54], [14.177, 11.678, 2.644], [4.876, 12.393, 8.45], [7.776, 12.396, 12.083], [12.356, 8.914, 8.724], [12.143, 13.518, 14.458], [1.007, 7.404, 9.314], [3.829, 1.878, 8.165], [7.6, 0.825, 6.236], [11.844, 8.786, 3.416], [3.464, 5.187, 9.932], [0.908, 13.865, 8.053], [0.79, 8.031, 3.259], [7.05, 0.676, 9.795], [13.212, 9.827, 14.071], [0.342, 2.708, 9.855], [8.106, 2.263, 2.703], [13.429, 6.144, 5.804], [6.566, 4.819, 5.45], [14.002, 14.118, 11.381], [9.853, 13.245, 2.831], [11.376, 11.813, 11.256], [0.714, 10.941, 10.638]], "Te": [[5.684, 12.238, 5.305], [11.511, 0.363, 2.013], [8.566, 1.143, 13.903], [6.034, 13.293, 0.809], [2.842, 13.489, 1.64], [6.747, 6.022, 1.417], [2.002, 5.235, 0.263], [12.227, 3.437, 0.204], [2.635, 11.067, 5.219], [7.399, 8.993, 13.24], [6.406, 9.392, 9.839], [1.586, 8.039, 13.075], [11.484, 1.632, 4.898], [3.109, 5.303, 3.233], [3.998, 8.664, 11.53], [11.12, 5.431, 8.588], [13.446, 5.58, 11.703], [4.293, 1.079, 3.986], [8.434, 9.907, 0.964], [3.97, 12.765, 10.823], [1.294, 2.522, 4.749], [4.082, 5.341, 5.893], [0.286, 14.601, 4.887], [7.662, 3.961, 12.414], [1.977, 12.351, 13.871], [10.551, 1.084, 12.036], [9.254, 3.42, 8.533], [7.123, 5.358, 8.255], [11.628, 0.416, 8.539], [4.186, 9.073, 0.994], [13.966, 3.171, 2.59], [10.63, 6.08, 11.258], [7.52, 6.404, 10.969], [0.406, 10.127, 6.669], [10.436, 7.06, 14.412], [5.177, 7.893, 7.852]]}}, "structure_relaxed_by_dft": {"cubic_cell_side_angstrom": 14.727, "positions_angstrom": {"Sb": [[5.948, 14.574, 11.872], [2.199, 3.901, 7.864], [1.565, 0.234, 10.479], [0.965, 10.394, 0.862], [14.415, 14.463, 2.352], [6.34, 10.548, 2.646], [9.5, 7.876, 3.65], [13.393, 6.633, 3.371], [1.687, 3.814, 11.731], [11.024, 10.262, 6.27], [13.492, 12.636, 9.416], [5.295, 3.084, 9.828], [5.615, 3.897, 2.674], [5.416, 4.62, 13.648], [10.241, 9.925, 10.108], [12.055, 11.367, 1.559], [2.287, 9.504, 9.347], [10.547, 14.147, 6.416], [8.89, 3.036, 5.25], [8.547, 13.156, 14.578], [3.639, 13.292, 6.733], [13.182, 6.043, 14.493], [13.855, 8.46, 11.105], [7.067, 0.047, 3.729], [7.249, 9.358, 6.204], [1.145, 7.54, 5.938], [1.96, 2.426, 0.665], [4.976, 10.757, 13.605], [9.616, 4.614, 1.177], [9.728, 13.938, 10.355]], "Se": [[6.181, 8.324, 4.068], [9.103, 10.688, 4.484], [9.383, 11.363, 8.101], [12.438, 12.493, 5.737], [9.254, 7.565, 6.244], [3.87, 2.34, 12.068], [5.214, 2.532, 0.454], [10.553, 5.31, 3.551], [0.532, 1.848, 13.38], [14.357, 11.826, 2.881], [5.066, 12.102, 8.622], [7.814, 12.654, 12.067], [12.359, 8.997, 8.908], [11.922, 13.493, 0.09], [0.837, 7.301, 9.533], [3.872, 1.95, 7.895], [7.547, 0.942, 6.12], [11.991, 8.805, 3.662], [3.437, 5.188, 9.805], [1.072, 13.687, 8.278], [0.88, 8.158, 3.443], [6.752, 0.575, 9.587], [13.322, 9.915, 14.528], [0.431, 2.603, 9.735], [8.244, 2.422, 2.742], [13.738, 6.076, 5.922], [6.493, 4.75, 5.535], [14.077, 14.035, 11.522], [9.477, 13.445, 3.226], [11.331, 11.994, 11.379], [0.701, 10.737, 10.967]], "Te": [[5.914, 12.359, 5.189], [11.296, 0.332, 2.271], [8.727, 1.592, 13.891], [5.873, 13.185, 0.646], [2.621, 14.317, 1.568], [6.926, 6.026, 1.081], [2.18, 5.626, 0.027], [12.436, 3.374, 0.309], [2.662, 11.026, 5.339], [7.475, 9.185, 13.273], [6.431, 8.91, 9.916], [1.584, 8.089, 13.388], [11.505, 1.754, 5.086], [3.187, 5.576, 2.814], [4.026, 8.459, 11.775], [11.087, 5.331, 8.591], [13.34, 5.425, 11.694], [3.957, 1.316, 3.826], [8.851, 10.311, 0.62], [3.992, 12.623, 10.875], [1.601, 2.414, 4.848], [3.963, 5.477, 5.733], [0.267, 14.714, 5.122], [7.561, 3.568, 12.078], [1.796, 12.628, 14.043], [10.8, 1.135, 12.155], [9.25, 3.291, 8.585], [7.094, 5.269, 8.148], [12.008, 0.355, 8.705], [4.331, 9.264, 1.193], [14.322, 3.039, 2.398], [10.535, 6.094, 11.258], [7.502, 6.409, 11.038], [0.436, 10.214, 6.865], [10.503, 6.987, 14.473], [5.121, 7.708, 7.732]]}}, "run_times": ["melt and quench on a learned NEP in LAMMPS, and an anneal on PET-MAD-S 1.6, 6 runs (97 to 103 atoms): 1,170 to 1,366 s each on 4 vCPUs (AMD EPYC).", "r²SCAN+rVV10 relaxation in VASP, 5 runs (97 to 103 atoms): 1,078 to 2,722 s each on 16 vCPUs (AMD EPYC).", "a step, with no result, 3 runs: 91 to 153 s each on 16 vCPUs (AMD EPYC).", "r²SCAN+rVV10 elastic constants in VASP, 5 runs (97 to 103 atoms): 1,071 to 2,195 s each on 16 vCPUs (AMD EPYC, Intel Xeon).", "HSE06 levels in VASP, 3 runs (97 to 103 atoms): 228 to 355 s each on 16 vCPUs (AMD EPYC, Intel Xeon).", "r²SCAN optical spectrum in VASP, 3 runs (97 to 103 atoms): 702 to 858 s each on 16 vCPUs (AMD EPYC)."]}